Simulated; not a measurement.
{"material": "amorphous Ta₇₄Al₂₆ oxide", "family": "amorphous high-κ oxides", "design": {"base": "Ta", "second": "Al", "second_percent": 26, "third": null, "third_percent": 0, "fourth": null, "fourth_percent": 0, "nitrogen": 0}, "nominal_atomic_percent": {"Al": 8.02, "O": 69.14, "Ta": 22.84}, "method": "The learned potential PET-MAD-S 1.6 cooled 6 melts of about 99 atoms (starting temperature 4200 to 4400 K) at 93 to 97 K/ps, with its pressure corrected to DFT's, to 45% of their starting temperature, and then to 300 K in a few ps. r²SCAN+rVV10 then relaxed each glass's atoms and volume at 0 K. Springs kept the hot anions from pairing. So fast a quench leaves more disorder than a real glass has, and the composition may really crystallise or unmix. VASP then calculated the cells in r²SCAN+rVV10 at one k-point, without spin. A cell counts as relaxed if no force is over 0.15 eV/Å. A learned potential proposes how the ions follow a strain or a field, and directions in which it slides are pinned. That can leave one cell's modulus a fifth too high. The moduli are Voigt's averages, an upper bound. Neighbours are counted within 1.32 times the cation's usual distance to its three nearest anions, and their means are over the cations. The mean bond length averages each kind of bond's median. The formation energy is from the elements' crystals and molecules, whose runs had their own cutoff and k-meshes, with no correction. The electrons' responses are plain r²SCAN's. The spectrum is of independent electrons on a finer mesh, with the empty bands raised by HSE06's shift. Tauc's line is fitted where α is 30,000 to 200,000 per cm, and no gap is given where it ends well below the cells' lowest transitions. The index is at 633 nm, from ε∞ in a finite field, with that spectrum's dispersion.", "check_against_measurements": {"summary": "Against measurements on dense films and bulk glasses of oxides and oxynitrides, this method's mean error, and its root-mean-square error in a change, were: density 1% low and 5% (45 cases); Young's modulus 18% low and 21% (29 cases); index 1% high and 3% (34 cases); dielectric constant κ 3% low and 37% (76 cases); Tauc gap 13% low and 23% (31 cases, and 1 with no value). Over amorphous materials of all sorts, they were 1% high and 2% for 50 bond lengths, and 1% high and 13% for 53 coordination numbers. No formation energy or thermal conductivity was compared.", "properties": {"density": {"bar": "met", "least_change_taken_as_resolved": "12%"}, "Young's modulus": {"bar": "missed, with an error in a change of 21% (23% among films), against a bar of 11% and 64% for predicting no change", "least_change_taken_as_resolved": "26%"}, "refractive index": {"bar": "missed, with an error in a change of 4.1% among films, against a bar of 3.5% and 19% for predicting no change", "least_change_taken_as_resolved": "7%"}, "dielectric constant κ": {"bar": "missed, with an error in a change of 37% (45% among films), against a bar of 15% and 90% for predicting no change", "least_change_taken_as_resolved": "57%"}, "Tauc gap": {"bar": "missed, with an error in a change of 23%, against a bar of 9% and 39% for predicting no change", "least_change_taken_as_resolved": "26%"}, "mean bond length": {"bar": "missed, with an error in a change of 2.7% among films, against a bar of 2% and 22% for predicting no change", "least_change_taken_as_resolved": "4%"}, "mean coordination number": {"bar": "missed, with an error in a change of 13% (15% among films), against a bar of 10% and 69% for predicting no change", "least_change_taken_as_resolved": "17%"}}}, "density_g_per_cm3": {"mean": 6.723, "standard_error": 0.076, "cells": 6}, "youngs_modulus_gpa": {"mean": 91.802, "standard_error": 3.953, "cells": 6}, "refractive_index": {"mean": 1.986, "standard_error": 0.02, "cells": 4}, "static_dielectric_constant": {"mean": 14.085, "standard_error": 0.729, "cells": 4}, "tauc_gap_ev": {"mean": 4.704, "standard_error": 0.131, "cells": 4}, "mean_coordination": {"mean": 5.293, "standard_error": 0.018, "cells": 6}, "mean_bond_length_angstrom": {"mean": 1.917, "standard_error": 0.003, "cells": 6}, "formation_energy_ev_per_atom": {"mean": -3.052, "standard_error": 0.005, "cells": 6}, "reuss_lower_bound_on_youngs_modulus_gpa": 80.331, "neighbours": {"Al": {"O": {"number": 4.458, "median_distance_angstrom": 1.787}}, "O": {"Al": {"number": 0.519, "median_distance_angstrom": 1.787}, "Ta": {"number": 1.845, "median_distance_angstrom": 1.953}}, "Ta": {"O": {"number": 5.588, "median_distance_angstrom": 1.953}}}, "spectrum": {"note": "Near and below the gap it includes the defect states that so fast a quench leaves.", "photon_energy_ev": [3.7, 4.2, 4.7, 5.2, 5.7, 6.2, 6.7, 7.2, 7.7], "epsilon_2": [0.0, 0.0, 0.05, 0.421, 1.558, 3.477, 4.448, 4.805, 4.504]}, "notes_on_the_results": {"remarks": ["HSE06's highest filled and lowest empty levels at Γ, which may be a defect's, lie 4.58, 4.75, 4.47, 4.58 eV apart in the cells. It puts the six levels on each side of the gap 1.08 eV further apart, on average, than r²SCAN does.", "Tauc's line is fitted to the cells' mean r²SCAN spectrum of independent electrons, raised by that much, where α is 30,000 to 200,000 cm⁻¹. α first reaches 10,000 cm⁻¹ at 4.85 eV and 100,000 cm⁻¹ at 5.50 eV.", "The cells' own indices are 1.991, 1.945, 1.968, 2.040, and those cells' mean density is 6.683 g/cm³."]}, "run_times": ["melt and quench on the learned potential PET-MAD-S 1.6 (with VASP's single points, to correct its pressure), 6 runs (97 to 104 atoms): 4,974 to 9,202 s each on 4 vCPUs (AMD EPYC, Intel Xeon).", "r²SCAN+rVV10 relaxation in VASP, 6 runs (97 to 104 atoms): 407 to 1,463 s each on 16 vCPUs (AMD EPYC, Intel Xeon).", "r²SCAN response to a field in VASP, 4 runs (97 to 104 atoms): 1,115 to 2,388 s each on 16 vCPUs (AMD EPYC, Intel Xeon).", "r²SCAN+rVV10 force constants in VASP, 4 runs (97 to 104 atoms): 504 to 847 s each on 16 vCPUs (AMD EPYC, Intel Xeon).", "r²SCAN+rVV10 elastic constants in VASP, 6 runs (97 to 104 atoms): 662 to 1,442 s each on 16 vCPUs (AMD EPYC).", "HSE06 levels in VASP, 4 runs (97 to 104 atoms): 165 to 269 s each on 16 vCPUs (AMD EPYC, Intel Xeon).", "r²SCAN optical spectrum in VASP, 4 runs (97 to 104 atoms): 478 to 1,072 s each on 16 vCPUs (AMD EPYC).", "r²SCAN response to a field in VASP (again, by damped steps, as the Born charges had missed their sum rule) (104 atoms): 1,782 s on 16 vCPUs (Intel Xeon)."]}